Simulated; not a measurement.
{"formula": "LaNiP", "space_group": "P6_3/mmc", "property": "band gap", "method": {"name": "HSE06, without phonons or spin–orbit coupling", "program": "dft", "known_error": "In our tests HSE06 closed several narrow gaps, of up to 0.3 eV, and an optical one of 0.75 eV. A zero can also be false where the real crystal has a lower symmetry."}, "structure": {"cell": {"a": 4.015, "c": 16.475}, "sites": [["La", "2a", 0, 0, 0], ["La", "2b", 0, 0, 0.25], ["Ni", "4f", "1/3", "2/3", 0.1236], ["P", "4f", "1/3", "2/3", 0.6255]], "relaxed_in": "r²SCAN", "starting_structure": "a calculated one from the Materials Project"}, "values": {"band_gap_eV": 0.0}, "ground_state": {"method": "r²SCAN", "program": "dft", "energy_above_hull_meV_per_atom": 11, "band_gap_eV": 0.0, "magnetic_order": "none"}, "notes_on_the_results": {"notes": ["The remaining notes are on the crystal's structure and ground state.", "The crystal lies 11 meV per atom above another structure of this formula, in space group P6_3/mmc too but with its atoms arranged differently."]}, "run_times": {"this_property": ["HSE06 single point with band energies (12 atoms, 98 k-points, bands at 1 k-point): 69 s on 16 vCPUs (AMD EPYC)."]}}